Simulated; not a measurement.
{"formula": "CoSbS", "space_group": "Pbca", "property": "surface energy and band edges", "of": {"face": "(0 1 0)", "termination": "Sb, with Co at 0.69 Å beneath it as cut"}, "method": {"name": "r²SCAN on a slab, with HSE06 for the band edges that are marked so", "program": "dft", "known_error": "In our tests on ten faces, ionisation energies were on average 0.4 eV off in HSE06 and 0.8 in r²SCAN, and up to 1.1 and 1.7 too low (MgO), and seven faces' affinities 0.3 and 0.4 eV off on average, and up to 0.9 and 1.2; the surface energy is untested."}, "notes": ["The slab has no spin, so any moment that Co would take up at the face is left out.", "The band edges are the crystal's own, and leave out the face's states in the gap.", "The cut breaks 5.9 Co–S (2.29 Å) and 5.9 Co–Sb (2.53 Å) bonds per nm², for the two new faces together.", "The slab is bare and stoichiometric. A learned potential (PET-OMat) chose its cut and starting positions, from which r²SCAN relaxed it, with its middle held. A reconstruction may have been missed.", "The values leave out spin–orbit coupling."], "caution": "Some of these results are doubtful; see the notes after them.", "values": {"surface_energy_J_per_m2": 0.9, "ionisation_energy_eV": 5.23, "electron_affinity_eV": 4.59, "ionisation_energy_hse06_eV": 5.53, "electron_affinity_hse06_eV": 4.22, "gap_at_face_eV": 0.28, "filled_surface_states_above_valence_top_eV": 0.24, "empty_surface_states_below_conduction_bottom_eV": 0.13, "tensile_surface_stress_averaged_over_directions_N_per_m": 0.8, "outer_atoms_move_out_from_slab_middle_A": {"Sb": 0.03}}, "structure": {"cell": {"a": 5.822, "b": 5.947, "c": 11.643}, "sites": [["Co", "8c", 0.0138, 0.166, 0.1155], ["Sb", "8c", 0.1195, 0.0499, 0.3201], ["S", "8c", 0.1319, 0.6883, 0.5652]], "relaxed_in": "r²SCAN", "starting_structure": "a measured one from the Crystallography Open Database", "slab": {"atoms": 72, "thickness_A": 17.8, "surface_cell": {"a": 5.82, "b": 11.64, "gamma": 90.0}}}, "ground_state": {"method": "r²SCAN", "program": "dft", "energy_above_hull_meV_per_atom": 0, "magnetic_order": "none"}, "notes_on_the_results": {"notes": ["The band edges in HSE06 rest on its gap for the crystal, of 1.31 eV. If this gap lies between the filled and the empty d levels of Co, HSE06 may overstate it, since in pyrite it sets such levels over 1 eV farther apart than GW does (Zhang and Jiang, 2021, Front. Chem. 9, 747972).", "The surface stress isn't converged with thickness: a thinner slab gives 1.0 N/m.", "The remaining notes are on the crystal's structure and ground state.", "Without spin–orbit coupling, a narrow gap in r²SCAN of a compound of Sb, Te, Hg or Tl can be too wide as well as too narrow."]}, "run_times": {"this_property": ["The learned potential PET-OMat, first guess at the structure, which DFT may not use (24 atoms): 12 s on 4 vCPUs (AMD EPYC).", "The learned potential PET-OMat, screening and relaxations of candidate slabs, 4 runs: from 66 s (at most 128 atoms, 1 face) to 3.5 min (at most 128 atoms, 14 faces) on 16 vCPUs, summing to 8.3 min.", "r²SCAN relaxation in a fixed cell, 2 runs (24 atoms, 16 k-points, cell with vacuum): 37 s (5 steps) and 82 s (6 steps) on 4 vCPUs (Intel Xeon).", "r²SCAN single point, 5 runs (24 atoms): from 17 s (90 k-points) to 60 s (25 k-points, cell with vacuum) on 4 vCPUs, summing to 2.5 min.", "r²SCAN relaxation in a fixed cell, 6 runs (cell with vacuum): from 25 s (48 atoms, 16 k-points, 4 steps) to 91 s (72 atoms, 8 k-points, 6 steps) on 16 vCPUs (AMD EPYC), summing to 5.4 min.", "r²SCAN single point, 7 runs (cell with vacuum): from 14 s (48 atoms, 6 k-points) to 60 s (72 atoms, 15 k-points) on 16 vCPUs, summing to 3.7 min.", "r²SCAN single point, 3 runs (cell with vacuum): from 16 s (24 atoms, 9 k-points) to 54 s (48 atoms, 6 k-points) on 4 vCPUs (AMD EPYC), summing to 87 s.", "r²SCAN single point with band energies, 4 runs (cell with vacuum): from 50 s (48 atoms, 25 k-points, bands at 28 k-points) to 2.7 min (72 atoms, 15 k-points, bands at 18 k-points) on 16 vCPUs (AMD EPYC), summing to 6.2 min.", "r²SCAN single point with band energies (24 atoms, 75 k-points, bands at 1 k-point): 21 s on 4 vCPUs (AMD EPYC).", "HSE06 single point with band energies (24 atoms, 75 k-points, bands at 4 k-points): 62 s on 32 vCPUs (AMD EPYC).", "HSE06 single point, 4 runs (cell with vacuum): from 34 s (24 atoms, 9 k-points) to 2.5 min (48 atoms, 6 k-points) on 16 vCPUs (AMD EPYC), summing to 5.7 min.", "Together these used 8.8 vCPU-hours.", "These runs were for 4 cuts of its faces together."]}}